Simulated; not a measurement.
{"formula": "ZnCoO(PO4)", "space_group": "P-1", "property": "magnetic ground state among collinear orders", "method": {"name": "r²SCAN+U (U = 2.3 eV on Co)", "program": "dft", "known_error": "On oxides and halides with a U in our tests, it told rightly whether a magnet has a net moment or is an antiferromagnet in 158 of 184, missed measured ordered moments by 0.3 μB on average, and gave an order to 10 of 11 that really have none. Its competing phases and elements may have used any of our builds. Put on one zero, their energies agreed within 0.13 meV per atom in nine of ten, but about one magnetic run in fifty ended in another state."}, "notes": ["The moments are spins alone, and a site's is that within a sphere whose radius is about 0.4 of its atom's shortest bond.", "A label such as Co1 counts that element's sites, in the structure's order.", "In our tests on oxides, the gap in r²SCAN with a U missed measured ones by 0.5 eV on average, and was about as often too wide as too narrow."], "caution": "Some of these results are doubtful; see the notes after them.", "values": {"magnetic_order": "antiferromagnetic", "kind_of_order_is_decided_in_this_method": false, "net_moment_μB_per_formula_unit": 0.0, "site_moments_μB": {"Co1": [2.92, -2.92], "Co2": [2.9, -2.9], "O5": [0.05, -0.05], "O3": [0.04, -0.04], "O4": [0.04, -0.04], "O1": [0.05, -0.05]}, "list_of_orders": [{"order": "the ground state's order (spins opposed in all of the Co1–Co2 pairs at 3.45 Å, none of the Co1–Co1 pairs at 5.12 Å and all at 5.49 Å)", "energy_meV_per_magnetic_atom": -149}, {"order": "spins opposed in all of the Co1–Co2 pairs at 3.45 Å, all of the Co1–Co1 pairs at 5.12 Å and all at 5.49 Å", "energy_meV_per_magnetic_atom": -149}, {"order": "spins opposed in all of the Co1–Co2 pairs at 3.45 Å, all of the Co1–Co1 pairs at 5.12 Å and none at 5.49 Å", "energy_meV_per_magnetic_atom": -148}, {"order": "parallel spins", "energy_meV_per_magnetic_atom": 0}]}, "structure": {"cell": {"a": 5.136, "b": 5.484, "c": 6.833, "alpha": 105.14, "beta": 106.13, "gamma": 100.36}, "sites": [["Zn", "2i", 0.2722, 0.6546, 0.2648], ["Co", "1a", 0, 0, 0], ["Co", "1b", 0, 0, 0.5], ["P", "2i", 0.3277, 0.6402, 0.7603], ["O", "2i", 0.0912, 0.638, 0.8634], ["O", "2i", 0.1086, 0.9468, 0.262], ["O", "2i", 0.2603, 0.7662, 0.5825], ["O", "2i", 0.3356, 0.3528, 0.6562], ["O", "2i", 0.3888, 0.2264, 0.0645]], "relaxed_in": "r²SCAN+U (U = 2.3 eV on Co)", "starting_structure": "a calculated one from the Materials Project"}, "ground_state": {"method": "r²SCAN+U", "program": "dft", "energy_above_hull_meV_per_atom": 49}, "notes_on_the_results": {"notes": ["By their coarse meshes of k-points, the list's energies can be several meV off.", "The crystal's relaxation began in space group P1 with 16 atoms in the primitive cell, and ended within 0.03 Å of the higher symmetry of space group P-1.", "Spins are opposed in all of the Co1–Co2 pairs at 3.42 Å. The spins form alternating (0 1 −2) layers, 3.1 Å apart.", "This is the lowest state found from 15 collinear starts. The list's distances and energies, per Co, are from rougher runs with fewer k-points, on the structure relaxed from parallel spins. With the two compared states relaxed and with the full k-points, this state lies 161 meV per Co below parallel spins. The list leaves out further states, from −148 up.", "The electrons with a U may settle in several states, and this is the lowest that a search found in this cell."]}}